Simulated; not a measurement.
{"formula": "PaIr3", "space_group": "Pm-3m", "property": "relaxed structure and formation energy", "method": {"name": "r²SCAN", "program": "dft", "known_error": "On compounds of Pa to Cm in our tests, with or without rVV10, it missed over 50 measured formation enthalpies by 0.07 to 0.08 eV per atom and 147 volumes by 2.2% on average."}, "notes": ["A learned potential took the relaxation's first steps, and DFT finished it. No distortion of lower symmetry was looked for, except any that an order of spins or orbitals brings, so the crystal may be unstable against one.", "The values with spin–orbit coupling rest on a further run, with no atom moved. All the others leave it out. With Pa to Cm we haven't tested the coupling's effect on the formation energy, which can differ much between functionals.", "The hull is built from a list of measured and predicted phases of these elements, in the same method. Most of those were relaxed by a learned potential and then loosely by DFT, which in a few left the potential's cell as it was.", "In our tests the cohesive energies of 22 transition metals missed by 0.4 eV per atom on average, and a compound carries its elements' errors in proportion.", "In our tests the cohesive energies of Th to Cm missed by up to 1 eV per atom.", "The states at the Fermi level are averaged over about 0.1 eV.", "Few compounds of Pa have been made, so a missing competing phase is likelier than usual.", "Protactinium has no stable isotope, so this crystal is radioactive.", "DFT can miss strong correlation in the 5f bands of protactinium, so the real states at the Fermi level may be quite different."], "structure": {"cell": {"a": 4.063}, "sites": [["Pa", "1a", 0, 0, 0], ["Ir", "3c", 0, 0.5, 0.5]], "relaxed_in": "r²SCAN", "before_relaxation": {"source": "a measured one from the Crystallography Open Database", "space_group": "Pm-3m", "cell": {"a": 4.047}, "sites": [["Pa", "1a", 0, 0, 0], ["Ir", "3c", 0, 0.5, 0.5]]}}, "values": {"formation_energy_eV_per_atom": -0.893, "energy_above_hull_meV_per_atom": 0, "cohesive_energy_eV_per_atom": 7.83, "band_gap_eV": 0.0, "states_at_fermi_level_per_eV_per_atom": 0.42, "unenhanced_sommerfeld_coefficient_mJ_per_K2_per_mol_of_atoms": 1.0, "density_g_per_cm3": 20.0, "volume_Å3_per_atom": 16.77, "magnetic_order": "none", "formation_energy_with_spin_orbit_eV_per_atom": -0.917, "band_gap_with_spin_orbit_eV": 0.0, "states_at_fermi_level_with_spin_orbit_per_eV_per_atom": 0.41, "dimensions_of_bonding": 3, "is_polar": false, "nearest_neighbours_Å": {"Pa–Ir": 2.87}, "neighbours": {"Pa": "12 Ir at 2.87 Å [cuboctahedron]", "Ir": "4 Pa at 2.87 Å and 8 Ir at 2.87 Å [cuboctahedron]"}, "lowest_mixture_of_other_formulas": [{"formula": "Pa2Ir7", "space_group": "R-3m", "share_of_atoms": 0.75, "formation_energy_eV_per_atom": -0.617, "structure_is_by_analogy": true}, {"formula": "PaIr2", "space_group": "Fd-3m", "share_of_atoms": 0.25, "formation_energy_eV_per_atom": -0.833, "structure_is_by_analogy": true}], "energy_above_that_mixture_meV_per_atom": -222}, "measured": ["Measured at an unlisted temperature: a = 4.047 Å (Erdmann and Keller, Journal of Solid State Chemistry 7, 40, 1973; COD 1523575). The relaxed volume is 1.2% larger.", "Measured: volume 16.57 Å³/atom (diffraction)."], "notes_on_the_results": {"notes": ["The formation energy is relative to tetragonal Pa and fcc Ir.", "Learned potentials relaxed some other structures of this formula and put them higher, and DFT didn't calculate them. The nearest is in space group P6_3/mmc, and is estimated to lie about 95 meV per atom higher.", "The relaxed crystal is itself among the listed phases, one from the Materials Project, and the Materials Project or the COD lists a sample in its space group.", "No lower state came from starting with parallel spins."]}, "run_times": {"relaxation_and_ground_state": ["r²SCAN single point, 4 runs (4 atoms): from 3 s (500 k-points, light settings) to 8 s (500 k-points, spin-polarised, light settings) on 4 vCPUs (AMD EPYC), summing to 22 s.", "r²SCAN relaxation, 2 runs (4 atoms): 14 s (9×9×9 k-mesh, 5 steps) and 32 s (3,456 k-points, 4 steps) on 4 vCPUs (AMD EPYC).", "r²SCAN single point with band energies (4 atoms, 686 k-points, bands at 140 k-points): 9 s on 4 vCPUs (AMD EPYC).", "r²SCAN single point with density of states (4 atoms, 2,048 k-points): 13 s on 4 vCPUs (AMD EPYC).", "r²SCAN+SOC single point with density of states (4 atoms, 2,048 k-points): 21 s on 16 vCPUs (AMD EPYC).", "Together these used 12 vCPU-minutes."]}}